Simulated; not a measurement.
{"formula": "Ti2Ni4Al3", "space_group": "P-3m1", "property": "Bader charges", "method": {"name": "r²SCAN, with Bader's analysis of the density", "program": "our DFT code", "known_error": "In our tests on over 100 crystals, our DFT code's and VASP's mean charges of an element differed by 0.01 e in the median, and by about 0.3 e at most, in perchlorates, where our DFT code's match a calculation with all the electrons."}, "notes": ["Sites are numbered by element in the order of the structure's list, and are given only where an element's atoms differ by 0.05 e or more.", "A Bader charge is not an oxidation state: in a salt it's usually smaller, and in an alloy it also counts how the atoms share the space.", "Our own script averages the atoms' charges, and gives any maximum of the density on a bond between two like atoms of a non-metal or metalloid to those atoms.", "Electrons between the atoms, as in an electride, count as an atom's unless the density has a maximum there."], "structure": {"cell": {"a": 4.141, "c": 7.809}, "sites": [["Ti", "2d", "1/3", "2/3", 0.2133], ["Ni", "2c", 0, 0, 0.3462], ["Ni", "2d", "1/3", "2/3", 0.9014], ["Al", "1a", 0, 0, 0], ["Al", "2d", "1/3", "2/3", 0.5798]], "relaxed_in": "r²SCAN", "starting_structure": "a calculated one from the Alexandria database"}, "values": {"mean_charges_e": {"Ti": 1.36, "Ni": -1.56, "Al": 1.17}, "charges_of_unlike_sites_e": {"Al1": 1.56, "Al2": 0.97}, "mean_basin_volumes_Å3": {"Ti": 9.8, "Ni": 17.2, "Al": 9.2}}, "ground_state": {"method": "r²SCAN", "program": "our DFT code", "energy_above_hull_meV_per_atom": 91, "magnetic_order": "none"}, "run_times": {"this_property": ["Our DFT code, r²SCAN single point with Bader charges (9 atoms, 972 k-points): 49 s on 4 vCPUs (AMD EPYC)."]}}